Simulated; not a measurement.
{"formula": "GeNb4Te4", "space_group": "Pbam", "property": "relaxed structure and formation energy", "method": {"name": "r²SCAN+rVV10", "program": "dft", "known_error": "On crystals of molecules or chains in our tests, it missed measured formation enthalpies by 0.07 eV per atom and volumes by 3% on average. Its competing phases and elements may have used any of our builds. Put on one zero, their energies agreed within 0.13 meV per atom in nine of ten, but about one magnetic run in fifty ended in another state."}, "notes": ["A learned potential took the relaxation's first steps, and DFT finished it. No distortion of lower symmetry was looked for, except any that an order of spins or orbitals brings, so the crystal may be unstable against one.", "The values with spin–orbit coupling rest on a further run, with no atom moved. All the others leave it out.", "The hull is built from a list of measured and predicted phases of these elements, in the same method. Most of those were relaxed by a learned potential and then loosely by DFT, which in a few left the potential's cell as it was.", "In our tests the cohesive energies of 22 transition metals missed by 0.4 eV per atom on average, and a compound carries its elements' errors in proportion.", "A label such as Nb1 counts that element's sites, in the structure's order.", "The formation energy is relative to diamond Ge, bcc Nb and trigonal Te.", "Our list of phases has no other structure of this formula, so none was compared."], "caution": "Some of these results are doubtful; see the notes after them.", "structure": {"cell": {"a": 10.658, "b": 18.436, "c": 4.879}, "sites": [["Ge", "4e", 0, 0, 0.25], ["Nb", "4g", 0.0636, 0.1224, 0], ["Nb", "4g", 0.2133, 0.9647, 0], ["Nb", "4h", 0.1058, 0.888, 0.5], ["Nb", "4h", 0.1948, 0.0619, 0.5], ["Te", "4g", 0.1768, 0.8126, 0], ["Te", "4g", 0.1705, 0.6037, 0], ["Te", "4h", 0.1031, 0.2069, 0.5], ["Te", "4h", 0.143, 0.4386, 0.5]], "relaxed_in": "r²SCAN+rVV10", "before_relaxation": {"source": "a guess, made by putting other elements into another crystal's structure, and relaxing or resizing it with learned potentials", "space_group": "Pbam", "cell": {"a": 11.191, "b": 19.367, "c": 4.879}, "sites": [["Ge", "4e", 0, 0, 0.25], ["Nb", "4g", 0.0623, 0.1161, 0], ["Nb", "4g", 0.2013, 0.9642, 0], ["Nb", "4h", 0.098, 0.8924, 0.5], ["Nb", "4h", 0.1862, 0.057, 0.5], ["Te", "4g", 0.1657, 0.8183, 0], ["Te", "4g", 0.1846, 0.5962, 0], ["Te", "4h", 0.1051, 0.1967, 0.5], ["Te", "4h", 0.1595, 0.4393, 0.5]]}}, "values": {"formation_energy_eV_per_atom": -0.586, "energy_above_hull_meV_per_atom": 0, "cohesive_energy_eV_per_atom": 5.16, "band_gap_eV": 0.0, "states_at_fermi_level_per_eV_per_atom": 0.15, "unenhanced_sommerfeld_coefficient_mJ_per_K2_per_mol_of_atoms": 0.36, "density_g_per_cm3": 6.62, "volume_Å3_per_atom": 26.63, "magnetic_order": "none", "formation_energy_with_spin_orbit_eV_per_atom": -0.583, "band_gap_with_spin_orbit_eV": 0.0, "states_at_fermi_level_with_spin_orbit_per_eV_per_atom": 0.13, "dimensions_of_bonding": 1, "is_polar": false, "nearest_neighbours_Å": {"Ge–Ge": 2.44, "Ge–Nb": 2.65, "Nb–Te": 2.83}, "neighbours": {"Ge": "2 Ge at 2.44 Å and 8 Nb (4 at 2.65 and 4 at 2.66 Å)", "Nb1, Nb2, Nb3 and Nb4": "2 Ge at 2.65 to 2.66 Å, 4 Te at 2.83 to 2.93 Å and 6 Nb at 3.03 to 3.36 Å", "Te1, Te2, Te3 and Te4": "4 Nb at 2.83 to 2.93 Å"}, "lowest_mixture_of_other_formulas": [{"formula": "Nb3Te4", "space_group": "P6_3/m", "share_of_atoms": 0.583, "formation_energy_eV_per_atom": -0.561, "structure_is_from": "the Materials Project"}, {"formula": "Nb5Ge3", "space_group": "I4/mcm", "share_of_atoms": 0.222, "formation_energy_eV_per_atom": -0.579, "structure_is_from": "Alexandria"}, {"formula": "GeNb2Te4", "space_group": "P2_1/c", "share_of_atoms": 0.194, "formation_energy_eV_per_atom": -0.55, "structure_is_from": "the Materials Project"}], "energy_above_that_mixture_meV_per_atom": -23}, "notes_on_the_results": {"notes": ["The states at the Fermi level are averaged over about 0.1 eV. Its bands overlap so little that this average may be what gives it most of them, so they and the Sommerfeld coefficient are only rough.", "Through its 4 Te, each Nb shares edges with 4 Nb, and corners with 4 Nb (Nb–Te–Nb 71 to 114°). That count leaves out Ge.", "The strongest bonds, judged by their lengths, form chains, and the shortest contact between those is Te–Te at 3.80 Å.", "The relaxed crystal is itself among the listed phases, one built by analogy with a form of Nb₄SiTe₄.", "No lower state came from starting with parallel spins.", "It has no gap, as the valence and conduction bands overlap, by at least 0.03 eV.", "With spin–orbit coupling it has no gap, as the valence and conduction bands overlap by at least 0.02 eV. Without it there is none, as they overlap by at least 0.03 eV. The two overlaps come from different k-points, so a change in them needn't all be the coupling's.", "Its bands, in r²SCAN+rVV10, touch or overlap only slightly, and that functional can close a real gap."]}, "run_times": {"relaxation_and_ground_state": ["The learned potential PET-MAD, first guess at the structure, which DFT may not use (36 atoms): 15 s on 4 vCPUs (AMD EPYC).", "r²SCAN+rVV10 single point, 4 runs (36 atoms): from 9 s (36 k-points, light settings) to 26 s (36 k-points, spin-polarised, light settings) on 16 vCPUs, summing to 77 s.", "r²SCAN+rVV10 relaxation, 2 runs (36 atoms): 31 s (42 k-points, 6 steps) and 44 s (96 k-points, 4 steps) on 16 vCPUs (AMD EPYC).", "r²SCAN+rVV10 single point with band energies, 3 runs (36 atoms, 60 k-points): from 21 s (bands at 23 k-points) to 38 s (bands at 81 k-points) on 16 vCPUs (AMD EPYC), summing to 82 s.", "r²SCAN+rVV10 single point with density of states (36 atoms, 24 k-points, 192-point k-mesh for the density of states): 52 s on 16 vCPUs (AMD EPYC).", "r²SCAN+rVV10+SOC single point with density of states (36 atoms, 24 k-points, 192-point k-mesh for the density of states): 24 min on 16 vCPUs (AMD EPYC).", "r²SCAN+rVV10+SOC single point with band energies (36 atoms, 24 k-points, bands at 14 k-points): 2.0 min on 16 vCPUs (Intel Xeon).", "Together these used 8.2 vCPU-hours."]}}